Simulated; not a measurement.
{"formula": "ZrAl8C7", "space_group": "R-3m", "property": "shifts of the vibrations at Γ with pressure", "method": {"name": "harmonic modes at Γ, from force constants by perturbation theory in r²SCAN, in cells with 2% less and more volume, with the shape and atoms relaxed", "program": "The DFT code, with our own scripts for the modes and their slopes", "known_error": "In our only test on a metal, Sb, the slope was nearly twice the measured one, while in 14 insulators without moments, half of 62 measured slopes, all under 10 cm⁻¹ per GPa, were met within 0.4."}, "notes": ["A Grüneisen parameter is −d ln ν/d ln V, and a slope is that times the frequency over the bulk modulus, both at zero pressure and 0 K.", "In our tests, two codes' Grüneisen parameters differed by up to 0.15 for lines above 170 cm⁻¹, and mostly by up to 0.4 for those from 90 to 150, and none under 90 was compared. For a line near 90 cm⁻¹ that pressure softens fast, they were −5.9 and −4.4.", "The k-points can move a metal's low modes far: in our tests a denser mesh raised one by half in one metal, and made a large imaginary one real in another."], "caution": "Some of these results are doubtful; see the notes after them.", "structure": {"cell": {"a": 3.343, "c": 57.826}, "sites": [["Zr", "3a", 0, 0, 0], ["Al", "6c", 0, 0, 0.1839], ["Al", "6c", 0, 0, 0.2544], ["Al", "6c", 0, 0, 0.3733], ["Al", "6c", 0, 0, 0.4438], ["C", "3b", 0, 0, 0.5], ["C", "6c", 0, 0, 0.217], ["C", "6c", 0, 0, 0.3095], ["C", "6c", 0, 0, 0.4066]], "relaxed_in": "r²SCAN", "starting_structure": "a calculated one from the Materials Cloud three-dimensional crystals database, as copied in the data set Massive Atomic Diversity"}, "values": {"highest_mode_slope_cm-1_per_GPa": 5.7, "highest_mode_gruneisen_parameter": 1.16, "least_gruneisen_parameter_of_modes_from_50_cm-1": 0.67, "modes": [{"frequency_cm-1": 87, "symmetry": "Eu", "allowed_in": "infrared", "gruneisen_parameter": 0.8, "slope_cm-1_per_GPa": 0.4, "kinetic_energy_and_motion": "Zr 49%, Al 38%"}, {"frequency_cm-1": 104, "symmetry": "Eg", "allowed_in": "Raman", "gruneisen_parameter": 0.8, "slope_cm-1_per_GPa": 0.4, "kinetic_energy_and_motion": "Al 72%, C 28%"}, {"frequency_cm-1": 156, "symmetry": "Eu", "allowed_in": "infrared", "gruneisen_parameter": 0.7, "slope_cm-1_per_GPa": 0.6, "kinetic_energy_and_motion": "Al 69%, C 18%"}, {"frequency_cm-1": 165, "symmetry": "A2u", "allowed_in": "infrared", "gruneisen_parameter": 1.5, "slope_cm-1_per_GPa": 1.4, "kinetic_energy_and_motion": "Al 43%, Zr 40%, C 17%"}, {"frequency_cm-1": 188, "symmetry": "A1g", "allowed_in": "Raman", "gruneisen_parameter": 0.92, "slope_cm-1_per_GPa": 1.0, "kinetic_energy_and_motion": "Al 83%, C 17%"}, {"frequency_cm-1": 198, "symmetry": "Eu", "allowed_in": "infrared", "gruneisen_parameter": 1.34, "slope_cm-1_per_GPa": 1.5, "kinetic_energy_and_motion": "Al 67%, C 19%"}, {"frequency_cm-1": 218, "symmetry": "Eg", "allowed_in": "Raman", "gruneisen_parameter": 1.06, "slope_cm-1_per_GPa": 1.3, "kinetic_energy_and_motion": "Al 88%"}, {"frequency_cm-1": 267, "symmetry": "Eg", "allowed_in": "Raman", "gruneisen_parameter": 1.24, "slope_cm-1_per_GPa": 1.9, "kinetic_energy_and_motion": "Al 87%"}, {"frequency_cm-1": 281, "symmetry": "Eu", "allowed_in": "infrared", "gruneisen_parameter": 0.67, "slope_cm-1_per_GPa": 1.1, "kinetic_energy_and_motion": "Al 72%, C 28%"}, {"frequency_cm-1": 290, "symmetry": "Eg", "allowed_in": "Raman", "gruneisen_parameter": 0.93, "slope_cm-1_per_GPa": 1.5, "kinetic_energy_and_motion": "Al 84%, C 16%"}, {"frequency_cm-1": 296, "symmetry": "A2u", "allowed_in": "infrared", "gruneisen_parameter": 1.18, "slope_cm-1_per_GPa": 2.0, "kinetic_energy_and_motion": "Al 70%, C 19%"}, {"frequency_cm-1": 342, "symmetry": "A1g", "allowed_in": "Raman", "gruneisen_parameter": 1.77, "slope_cm-1_per_GPa": 3.4, "kinetic_energy_and_motion": "Al 91%"}, {"frequency_cm-1": 368, "symmetry": "A2u", "allowed_in": "infrared", "gruneisen_parameter": 1.36, "slope_cm-1_per_GPa": 2.8, "kinetic_energy_and_motion": "Al 75%, C 18%"}, {"frequency_cm-1": 411, "symmetry": "A2u", "allowed_in": "infrared", "gruneisen_parameter": 0.97, "slope_cm-1_per_GPa": 2.2, "kinetic_energy_and_motion": "Al 60%, C 23%, Zr 17%"}, {"frequency_cm-1": 420, "symmetry": "A1g", "allowed_in": "Raman", "gruneisen_parameter": 0.78, "slope_cm-1_per_GPa": 1.8, "kinetic_energy_and_motion": "Al 80%, C 20%"}, {"frequency_cm-1": 423, "symmetry": "Eu", "allowed_in": "infrared", "gruneisen_parameter": 2.82, "slope_cm-1_per_GPa": 6.7, "kinetic_energy_and_motion": "C 83%, Al 17%; stretches Al–C"}, {"frequency_cm-1": 446, "symmetry": "Eu", "allowed_in": "infrared", "gruneisen_parameter": 2.39, "slope_cm-1_per_GPa": 6.0, "kinetic_energy_and_motion": "C 75%, Al 24%; stretches Al–C"}, {"frequency_cm-1": 505, "symmetry": "A1g", "allowed_in": "Raman", "gruneisen_parameter": 0.7, "slope_cm-1_per_GPa": 2.0, "kinetic_energy_and_motion": "Al 80%, C 20%"}, {"frequency_cm-1": 529, "symmetry": "Eg", "allowed_in": "Raman", "gruneisen_parameter": 1.67, "slope_cm-1_per_GPa": 4.9, "kinetic_energy_and_motion": "C 90%; stretches Al–C"}, {"frequency_cm-1": 567, "symmetry": "A2u", "allowed_in": "infrared", "gruneisen_parameter": 1.27, "slope_cm-1_per_GPa": 4.0, "kinetic_energy_and_motion": "Al 54%, C 46%; stretches Al–C"}, {"frequency_cm-1": 573, "symmetry": "A2u", "allowed_in": "infrared", "gruneisen_parameter": 0.76, "slope_cm-1_per_GPa": 2.5, "kinetic_energy_and_motion": "C 81%, Al 18%"}, {"frequency_cm-1": 604, "symmetry": "A1g", "allowed_in": "Raman", "gruneisen_parameter": 0.76, "slope_cm-1_per_GPa": 2.5, "kinetic_energy_and_motion": "C 74%, Al 26%"}, {"frequency_cm-1": 721, "symmetry": "Eu", "allowed_in": "infrared", "gruneisen_parameter": 1.37, "slope_cm-1_per_GPa": 5.5, "kinetic_energy_and_motion": "C 71%, Al 29%; stretches Al–C"}, {"frequency_cm-1": 721, "symmetry": "Eg", "allowed_in": "Raman", "gruneisen_parameter": 1.37, "slope_cm-1_per_GPa": 5.5, "kinetic_energy_and_motion": "C 71%, Al 29%; stretches Al–C"}, {"frequency_cm-1": 734, "symmetry": "Eu", "allowed_in": "infrared", "gruneisen_parameter": 1.33, "slope_cm-1_per_GPa": 5.5, "kinetic_energy_and_motion": "C 71%, Al 29%; stretches Al–C"}, {"frequency_cm-1": 734, "symmetry": "Eg", "allowed_in": "Raman", "gruneisen_parameter": 1.33, "slope_cm-1_per_GPa": 5.5, "kinetic_energy_and_motion": "C 71%, Al 29%; stretches Al–C"}, {"frequency_cm-1": 745, "symmetry": "A2u", "allowed_in": "infrared", "gruneisen_parameter": 1.22, "slope_cm-1_per_GPa": 5.1, "kinetic_energy_and_motion": "C 88%; stretches Al–C"}, {"frequency_cm-1": 812, "symmetry": "A1g", "allowed_in": "Raman", "gruneisen_parameter": 1.03, "slope_cm-1_per_GPa": 4.7, "kinetic_energy_and_motion": "C 84%, Al 16%; stretches Al–C"}, {"frequency_cm-1": 837, "symmetry": "A2u", "allowed_in": "infrared", "gruneisen_parameter": 1.08, "slope_cm-1_per_GPa": 5.1, "kinetic_energy_and_motion": "C 87%; stretches Al–C"}, {"frequency_cm-1": 878, "symmetry": "A1g", "allowed_in": "Raman", "gruneisen_parameter": 1.16, "slope_cm-1_per_GPa": 5.7, "kinetic_energy_and_motion": "C 76%, Al 24%; stretches Al–C"}], "bulk_modulus_GPa": 179, "percent_change_of_axes_for_1_percent_of_volume": {"a": 0.33, "c": 0.35}}, "ground_state": {"method": "r²SCAN", "program": "dft", "energy_above_hull_meV_per_atom": 11, "magnetic_order": "none"}, "notes_on_the_results": {"notes": ["If it's really a metal, free electrons largely hide the infrared lines.", "A separate calculation of its harmonic spectrum, by frozen waves, found no imaginary mode at its own wavevectors.", "The remaining notes are on the crystal's structure and ground state.", "The ground state's bands, in r²SCAN, touch or overlap only slightly, and that functional can close a real gap."]}, "run_times": {"this_property": ["r²SCAN relaxation in a fixed cell, 5 runs (16 atoms, 529 k-points): from 9 s (3 steps) to 16 s (5 steps) on 16 vCPUs (AMD EPYC), summing to 60 s.", "r²SCAN DFPT Γ-point phonons with their ground state, 3 runs (16 atoms, 529 k-points): 24 to 27 min each on 16 vCPUs (AMD EPYC), summing to 76 min.", "Together these used 20 vCPU-hours."]}}